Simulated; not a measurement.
{"step": "Ir(Me-amd)(CO)* → Ir(Me-amd)* + CO*", "abbreviations": {"Me-amd": "N,N'-dimethylacetamidinate, C4H9N2"}, "face": "IrAl(110)", "about": "Part of a network of reactions for the thermal atomic layer deposition of IrAl on itself. The slab was cut from the crystal at rev-vdW-DF2's lattice (a = 3.006 Å), and is 6.5 Å thick, with its lowest 50% of atoms held and Al and Ir outermost. In rev-vdW-DF2 it had the lowest surface energy, by only 1 to 3%, of 8 endings of 5 low-index faces that aren't polar, each in its smallest cell, at chemical potentials midway between those of the film's equilibria with its two neighbouring solids. In rev-vdW-DF2's tests of this slab with Cl, CO and an adatom, a finer k-mesh than the energies' moved an energy of adsorption by up to 0.04 eV (2.2%), a wider cell (where the site was the same) by 0.02 eV (1.0%), and more held layers by 0.08 eV (4.1%), where the percentages are of those energies' mean size.", "method": "Plane-wave PAW DFT in our DFT code. rev-vdW-DF2 made the structures and vibrations, from starts that learned potentials proposed, and r²SCAN+rVV10, optB88-vdW and RPBE are single points on those structures. optB88-vdW is close kin to rev-vdW-DF2, so their agreement shows little, and RPBE has no dispersion, so it binds large fragments too weakly. A star marks what is adsorbed. Each fragment is alone in its cell on a clean face, where a film that grows is crowded and rough. Energies are electronic, with no zero-point energy unless they say so. The slab is Al32Ir32, with its lowest 32 atoms held, in a cell of 1.02 nm² by 25 Å, with a dipole correction. Its k-mesh is 2×2 shifted for structures and 3×3 for energies, which are extrapolated from a Gaussian smearing of 0.2 eV. Each energy had a search for lower electronic states. rev-vdW-DF2's also tested for a magnet, and the other methods have spin only where it found one. Wavenumbers are with the slab held still, so by the reduced mass the stretch of a bond to one of its atoms is too low, by up to about half where that atom is much the lighter. Reactants and products are each at their lowest found, and apart, from runs that aren't among those timed here. Atoms count as bonded within 1.22 times the sum of their covalent radii plus 0.1 Å, and hollows of different stacking aren't told apart.", "search": "The learned potential PET-MAD began 18 scans and 40 guesses with the bonds half made, and refined the lowest, which it also tried at 24 other places. Another learned potential climbed from 32 copies of the lowest tops. DFT tried 2 of the lowest paths, and a lower one may exist. Moves between sites and conformers are taken to be faster than the step. One calculator jumped between all these structures, which is the likely cause of any warning on its trajectory's energy.", "known_errors": ["Against 15 barriers of small molecules on Ru, Rh, Ir and NiAl, derived from measurements (three are those of functionals that match molecular beams, one of them RPBE), the mean absolute error was 0.41 eV (46% of the mean size) in rev-vdW-DF2, 0.50 (55%) in r²SCAN+rVV10, 0.35 (39%) in optB88-vdW and 0.16 (18%) in RPBE. On average rev-vdW-DF2 put the 7 from the gas 0.56 eV (77%) too low, the 5 splittings on the surface 0.29 eV (31%) too low and the 3 recombinations 0.28 eV (22%) too high. In rev-vdW-DF2, 29 differences between them of over 0.2 eV (0.87 on average) were 58% off, and 86% had the right sign. So rev-vdW-DF2 missed our pass mark (0.2 eV and 25%, with differences under 50% off and 85% right in sign). RPBE met it. Trends between faces are barely tested. No measured case had a halogen, a precursor or a large ligand, or was on Mo or a silicide.", "In all 26 whole reactions that were checked against tabulated enthalpies (of metal halides, carbonyls and RuO₄), all four methods put the way from the gaseous precursor to the film too far uphill, by a mean 1.6 to 1.9 eV a molecule (47% to 57% of the mean size). Their spread doesn't show this error, and how it's shared among the steps is unknown.", "A random 162 steps were searched again on PET-MAD alone, about three times as hard and from another seed. In rev-vdW-DF2 its top was over 0.1 eV lower (about 14% of a typical barrier) in 24, and that much higher in 11. Only 10 of the lower ones were converged saddles that lead to the products, and those were at most 0.5 eV lower.", "As a test of the program alone, VASP made r²SCAN+rVV10 single points on the same structures for 1099 steps of smaller fragments without spin. Its barriers differed from our DFT code's by a mean 0.004 eV (0.6% of their mean size), and by at most 0.03."], "outcome": "The top is a saddle that was converged on DFT's forces, with a negative curvature along its mode. DFT relaxations from its two sides gave the structures before and after it. Those could stop at 0.05 eV/Å, so either may be a shelf and no true minimum.", "top_above_the_reactants_eV": {"rev-vdW-DF2": 1.12, "r²SCAN+rVV10": 1.13, "optB88-vdW": 1.18, "RPBE": 1.25, "range": "0.13 eV, 11% of their mean size (0.06 eV without RPBE)"}, "reaction_energy_eV": {"rev-vdW-DF2": 0.47, "r²SCAN+rVV10": 0.56, "optB88-vdW": 0.44, "RPBE": -0.18, "range": "0.74 eV, 179% of their mean size (0.12 eV without RPBE)", "signs": "differ, but only by RPBE's"}, "rates": {"about": "By transition-state theory, at kT/h over the highest in free energy of the top and the two sides, with no tunnelling, diffusion or count of equivalent paths. Where two fragments meet, a constant is per site, and is to be multiplied by both coverages. The adsorbate's atoms vibrate harmonically on a rigid slab, with imaginary modes and those under 50 cm⁻¹ raised to that, which understates the entropy of what is loosely bound.", "°C": [200, 300, 400], "forward": {"rev-vdW-DF2_zero_point_change_to_the_top_eV": -0.05, "rev-vdW-DF2_prefactor_over_the_top_at_300_°C_per_s": "4.3e+12", "log10_rate_constant_per_s": {"rev-vdW-DF2": [1.1, 3.2, 4.6], "r²SCAN+rVV10": [1.0, 3.1, 4.6], "optB88-vdW": [0.6, 2.7, 4.2], "RPBE": [-0.2, 2.1, 3.7], "range": [1.3, 1.1, 0.9], "range_without_RPBE": [0.5, 0.5, 0.4]}}, "backward": {"rev-vdW-DF2_zero_point_change_to_the_top_eV": 0.01, "rev-vdW-DF2_prefactor_over_the_top_at_300_°C_per_s": "3.7e+10", "log10_rate_constant_per_s": {"rev-vdW-DF2": [3.6, 4.8, 5.6], "r²SCAN+rVV10": [4.4, 5.5, 6.2], "optB88-vdW": [2.7, 4.1, 5.0], "RPBE": [-4.7, -2.0, -0.2], "range": [9.1, 7.5, 6.4], "range_without_RPBE": [1.7, 1.4, 1.2]}}}, "in_rev-vdW-DF2": {"apart": {"Ir(Me-amd)(CO)*": "Ir to 2 Al and 2 Ir; N to 1 Ir (×2)", "Ir(Me-amd)*": "Ir to 2 Al and 2 Ir", "CO*": "C to 1 Ir"}, "along_the_path": {"before": {"eV_against_the_top_on_the_structures_mesh": -0.28, "parting_Ir1–C17_Å": 2.08, "bonded": "Ir to 2 Al and 2 Ir; N to 1 Ir (×2); C to 1 Al and 2 Ir"}, "top": {"eV_against_the_top_on_the_structures_mesh": 0.0, "parting_Ir1–C17_Å": 2.51, "bonded": "Ir to 2 Al and 2 Ir; N to 1 Ir (×2); C to 1 Ir"}, "after": {"eV_against_the_top_on_the_structures_mesh": -0.49, "parting_Ir1–C17_Å": 3.81, "bonded": "Ir to 2 Al and 2 Ir; N to 1 Ir (×2); C to 1 Ir"}}, "at_the_top": {"bonds_to_the_slab_Å": {"Ir1–Al(s)": [2.33, 2.38], "Ir1–Ir(s)": [2.7, 2.72], "N6–Ir(s)": [2.14], "N12–Ir(s)": [2.17], "C17–Ir(s)": [1.93]}, "own_bonds_Å": {"C2–N6": 1.48, "N6–C7": 1.32, "C7–C8": 1.51, "Ir1–N12": 2.19, "C7–N12": 1.4, "N12–C13": 1.48, "C17–O18": 1.19}, "bader_charge_e": -1.5, "bader_charges_e": {"Ir1": -0.84, "C2": 0.3, "N6": -1.07, "C7": 0.93, "C8": 0.02, "N12": -0.99, "C13": 0.29, "C17": 0.75, "O18": -1.12}, "work_function_eV": {"clean": 5.22, "with_it": 3.96}, "d_band_centre_of_the_bonded_atoms_when_clean_eV": -1.69, "largest_move_of_a_slab_atom_Å": 0.32, "wavenumbers_cm-1": "251i 53 74 86 102 111 118 139 146 159 168 203 218 243 269 273 361 387 393 399 478 521 549 614 795 950 995 1003 1075 1082 1091 1104 1130 1261 1351 1375 1396 1407 1416 1432 1440 1453 1472 1498 1745 2900 2908 2944 2981 2987 3013 3021 3037 3067", "structure_Å": "Ir1 0.00 0.00 1.49; C2 -4.06 -2.05 2.83; H3 -4.77 -2.58 2.19; H4 -3.33 -2.80 3.20; H5 -4.59 -1.61 3.68; N6 -3.37 -1.02 2.03; C7 -2.64 -0.15 2.69; C8 -2.52 -0.24 4.19; H9 -3.35 0.28 4.69; H10 -2.54 -1.28 4.52; H11 -1.58 0.20 4.54; N12 -1.92 0.88 2.07; C13 -1.82 2.13 2.86; H14 -1.18 2.83 2.30; H15 -1.36 1.98 3.84; H16 -2.82 2.59 2.99; C17 2.43 0.63 1.62; O18 2.28 0.53 2.80; Al(s) -1.00 -1.49 -0.07; Al(s) 0.73 1.40 -0.22; Ir(s) -1.91 1.13 -0.09; Ir(s) 1.64 -1.33 -0.19; Ir(s) -3.59 -1.23 -0.09; Ir(s) 3.31 1.04 -0.05"}}, "run_times": ["a search for a fragment's poses with the learned potential PET-MAD (82 atoms): 901 s on 16 vCPUs (AMD EPYC).", "a search for a step's saddles with the learned potential PET-MAD (82 atoms): 1,059 s on 16 vCPUs (AMD EPYC).", "rev-vdW-DF2 search for a saddle and its ends in our DFT code, with the learned potential PET-MAD choosing the steps (82 atoms): 677 s on 16 vCPUs (Intel Xeon).", "rev-vdW-DF2 relaxation of a slab in our DFT code (64 atoms): 18 s on 16 vCPUs (AMD EPYC).", "rev-vdW-DF2 single point on a slab in our DFT code, with a search for lower electronic states, 3 runs (64 to 82 atoms): 13 to 405 s each on 16 vCPUs (AMD EPYC).", "r²SCAN+rVV10 single point on a slab in our DFT code, with a search for lower electronic states, 2 runs (64 to 82 atoms): 79 to 328 s each on 16 vCPUs (AMD EPYC, Intel Xeon).", "optB88-vdW single point on a slab in our DFT code, with a search for lower electronic states, 2 runs (64 to 82 atoms): 30 to 37 s each on 16 vCPUs (AMD EPYC).", "RPBE single point on a slab in our DFT code, with a search for lower electronic states, 2 runs (64 to 82 atoms): 19 to 62 s each on 16 vCPUs (AMD EPYC, Intel Xeon).", "searches for saddles and their ends with a learned potential, and not DFT (82 atoms): 11 s on one shared H100.", "rev-vdW-DF2 force constants of an adsorbate by finite differences in our DFT code, 3 runs (82 atoms): 537 to 725 s each on 16 vCPUs (AMD EPYC, Intel Xeon)."]}